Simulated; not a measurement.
{"material": "amorphous SiO₂/largely crystalline HfO₂ with an oxide layer of 50% Ca and 50% Sr", "family": "dipole layers between amorphous silica and largely crystalline hafnia", "design": {"dopant": "Sr", "codopant": "Ca", "share": 50}, "added_cations_1e14_per_cm2": {"Ca": 3.63, "Sr": 3.63}, "method": "Learned potentials made this structure. NEP89 quenched the two films, and PET-MAD relaxed them, and then, with every mass set to 25 u, melted the middle of the stack at 5000 K, held it at 3200 K for 4.5 ps, cooled it to 1400 K in 9 ps and then to 100 K, and relaxed it. r²SCAN at 500 eV (PAW, Γ point, dipole correction) then relaxed it for up to 12 steps, towards 0.12 eV/Å. Atoms tagged 0 stayed where the potentials put them, and those tagged 2 moved as one body. The undoped stacks' and crystalline oxides' values were calculated beforehand in the DFT code, with the same PAW files. A threshold shift is the vacuum step of a blank, which is the same stack with a layer of HfO₂, less this stack's.", "check_against_measurements": "This method missed its check: for six elements, differences between mean shifts were 0.32 V off, where 0.25 was allowed and predicting no change gives 0.44. That supports a large change's direction, and not its size. The other quantities are unchecked. No measured shift was compared for Ca. Measured with Sr alone, in other stacks: the most negative of five caps of unknown dose (Kirsch et al., Applied Physics Letters, 2008), whose shifts were 0.25 to 0.6 V in size (Sivasubramani et al., VLSI Symposium 2007).", "limits": "There is no silicon channel, gate metal or fixed charge, and the layer was put at the interface by hand. The potentials have no explicit long-range electrostatics. PET-MAD's energies favour large dipoles more than r²SCAN's do, so it probably exaggerates differences between layers. The slab's free faces can set its gap. The melt's height is fixed by an assumed volume for each oxide, which the added thickness mostly repeats.", "note": "This is one small glass. Its step scatters from glass to glass by 0.6 to 1.2 V, depending on the layer, so only the mean of many is a prediction. A state's shares are as the DFT code divides it among the atoms, and another division would give other shares.", "zero_of_the_shifts": "The blank only adds HfO₂ to HfO₂, which should shift nothing, yet its vacuum step lies 0.26 ± 0.05 V from that of the stack with no layer, for an unknown cause. So the zero of these shifts is unsure by about that much, and those from the blank were mostly more negative than the measured ones.", "threshold_shift_of_all_cells_V": {"mean": -1.178, "standard_error": 0.075, "cells": 127, "mean_from_the_stack_with_no_layer": -0.917}, "r2SCAN": {"vacuum_step_hafnia_less_silica_eV": -1.094, "slab_gap_eV": 3.892, "highest_filled_state_shares": {"O": 0.94, "Si": 0.04, "Hf": 0.0, "Sr": 0.01, "Ca": 0.0}, "lowest_empty_state_shares": {"O": 0.54, "Si": 0.04, "Hf": 0.1, "Sr": 0.04, "Ca": 0.29}, "threshold_shift_V": -0.608, "largest_force_left_eV_per_angstrom": 0.091, "dopants": {"Ca": {"effective_coordination_number": 4.29, "oxygen_bond_angstrom": 2.299, "share_of_its_oxygens_on_Si": 0.47, "share_of_its_oxygens_on_Hf": 0.6}, "Sr": {"effective_coordination_number": 5.11, "oxygen_bond_angstrom": 2.503, "share_of_its_oxygens_on_Si": 0.45, "share_of_its_oxygens_on_Hf": 0.55}}, "Si_O_Si_bridges": 43, "oxygens_on_one_Si": 10, "O_O_bonds": 0}, "structure_from_the_learned_potentials": {"cell_angstrom": [10.5, 10.5, 29.0], "elements": "O O O O O Si Si Si Si O Si Si O O O O O O O O Si Si O O Si Si O O O O Si O O Si Si O O Si O O Si Si Si Si O Si O O O O O O Si Si O O O Si O O O O O Si O O O O O Si O O Hf O Hf Hf Hf Hf O O O O O O O O O O O Hf O O O O O O O O O O O O O O Hf Hf Hf O O O O O Hf Hf Hf O O O O O Hf Hf Hf Hf Hf Hf O Hf O Hf Hf O O O O O Hf Hf O O Hf O O O Sr O O Sr Ca O O Ca O Sr O Sr Ca Ca O O", "tags": "0110100111100100111001010110001111000011111110111000011100000000001110012211112111212112212221211212122112122121212112121221222211221111212221121111111111111111", "positions_angstrom": [[1.5, 6.109, 8.678], [9.056, 1.353, 12.202], [9.308, 10.428, 15.378], [9.453, 1.032, 5.351], [9.966, 6.574, 12.681], [4.208, 8.184, 6.356], [9.647, 2.476, 6.146], [9.64, 5.307, 13.717], [10.486, 7.706, 11.662], [3.418, 9.296, 10.319], [8.177, 4.605, 9.542], [3.072, 6.487, 8.544], [7.533, 4.379, 8.047], [9.142, 3.954, 12.888], [8.498, 3.562, 5.732], [2.8, 2.696, 7.67], [2.165, 1.613, 9.881], [0.58, 2.896, 11.512], [6.997, 7.798, 14.041], [9.347, 2.106, 7.709], [7.524, 4.675, 6.46], [9.44, 2.915, 11.697], [7.769, 8.031, 7.789], [0.848, 0.356, 11.73], [6.704, 9.218, 7.819], [10.472, 6.47, 8.894], [8.294, 5.604, 14.582], [3.265, 4.152, 5.585], [8.193, 6.123, 6.076], [9.105, 8.671, 5.549], [1.701, 1.725, 11.394], [2.946, 1.698, 12.4], [9.311, 0.316, 9.84], [4.655, 1.762, 12.299], [9.963, 10.041, 5.862], [0.976, 9.902, 5.343], [5.645, 8.907, 6.634], [2.952, 1.328, 8.534], [5.141, 0.402, 11.355], [9.665, 9.13, 12.048], [6.901, 6.407, 14.816], [3.166, 7.917, 11.176], [9.758, 0.126, 11.36], [4.925, 4.456, 15.644], [9.684, 5.124, 9.161], [2.338, 2.895, 6.113], [5.13, 1.287, 13.759], [3.484, 6.671, 10.113], [7.297, 5.527, 10.448], [3.351, 7.867, 7.709], [0.69, 3.065, 5.981], [9.98, 10.101, 7.484], [4.397, 5.188, 6.224], [4.769, 10.155, 9.95], [5.915, 9.212, 9.283], [6.747, 6.797, 16.367], [5.934, 4.643, 6.02], [2.359, 10.478, 5.958], [3.961, 5.355, 7.792], [3.424, 9.337, 5.536], [2.252, 0.192, 7.59], [2.692, 1.472, 5.363], [4.458, 0.77, 8.798], [8.807, 7.499, 6.682], [10.143, 7.243, 7.546], [4.354, 6.725, 5.609], [10.172, 7.482, 10.12], [8.59, 3.202, 10.365], [5.084, 3.135, 11.698], [9.003, 0.622, 8.266], [7.481, 0.161, 7.836], [1.606, 7.938, 11.777], [3.966, 5.041, 23.229], [5.116, 3.29, 23.653], [8.27, 8.627, 19.528], [5.685, 3.166, 18.257], [0.235, 6.788, 18.415], [3.201, 8.894, 16.307], [10.366, 3.3, 23.657], [4.112, 10.283, 19.664], [4.372, 8.445, 17.997], [1.56, 3.336, 20.031], [2.674, 3.298, 23.604], [6.758, 4.939, 18.247], [5.437, 5.042, 21.84], [9.436, 2.057, 17.687], [1.797, 8.278, 17.803], [5.436, 8.543, 21.837], [10.363, 10.299, 23.652], [5.529, 10.299, 18.227], [7.921, 10.297, 23.603], [7.963, 8.547, 21.646], [5.437, 1.545, 21.834], [1.671, 1.931, 17.912], [2.671, 10.295, 23.6], [1.67, 10.274, 19.906], [0.341, 5.024, 14.687], [2.715, 1.55, 21.645], [9.616, 5.106, 18.014], [2.714, 8.549, 21.64], [6.892, 8.711, 18.029], [5.113, 10.294, 23.65], [5.111, 6.792, 23.652], [9.375, 3.313, 19.884], [5.745, 6.781, 18.157], [1.302, 10.3, 22.127], [2.884, 1.533, 19.45], [7.964, 5.046, 21.648], [10.362, 6.796, 23.653], [4.127, 6.604, 19.54], [7.92, 6.8, 23.603], [4.529, 5.289, 17.031], [6.555, 3.294, 22.128], [8.267, 1.535, 19.487], [1.305, 3.3, 22.129], [4.081, 3.451, 19.48], [6.849, 6.85, 19.923], [7.966, 1.549, 21.646], [6.807, 10.336, 19.991], [7.923, 3.297, 23.604], [2.901, 5.064, 19.558], [3.964, 8.543, 23.226], [9.214, 8.547, 23.231], [8.237, 5.058, 19.585], [6.551, 6.794, 22.128], [9.217, 5.046, 23.232], [2.67, 6.799, 23.596], [3.969, 1.543, 23.228], [1.568, 6.84, 20.006], [0.276, 3.384, 18.396], [6.552, 10.295, 22.127], [0.186, 8.549, 21.841], [1.631, 5.119, 17.938], [6.824, 3.144, 19.977], [9.38, 6.829, 19.903], [6.892, 1.438, 17.915], [9.218, 1.549, 23.232], [2.935, 8.558, 19.55], [0.187, 1.552, 21.841], [2.715, 5.044, 21.643], [1.3, 6.798, 22.124], [9.318, 10.336, 19.498], [9.512, 8.218, 17.748], [0.186, 5.048, 21.839], [0.282, 10.433, 17.53], [2.088, 10.365, 15.562], [3.106, 7.506, 15.072], [5.376, 5.443, 11.719], [2.221, 5.517, 15.614], [5.902, 3.243, 16.149], [4.24, 7.689, 12.298], [8.053, 8.704, 16.045], [5.667, 5.37, 14.463], [8.065, 2.03, 15.635], [4.951, 10.018, 16.112], [5.312, 9.351, 13.566], [0.497, 10.076, 14.076], [3.786, 1.592, 15.577], [3.569, 3.837, 15.067], [4.339, 1.542, 17.9]]}, "structure_after_r2SCAN": {"cell_angstrom": [10.5, 10.5, 29.0], "elements": "O O O O O Si Si Si Si O Si Si O O O O O O O O Si Si O O Si Si O O O O Si O O Si Si O O Si O O Si Si Si Si O Si O O O O O O Si Si O O O Si O O O O O Si O O O O O Si O O Hf O Hf Hf Hf Hf O O O O O O O O O O O Hf O O O O O O O O O O O O O O Hf Hf Hf O O O O O Hf Hf Hf O O O O O Hf Hf Hf Hf Hf Hf O Hf O Hf Hf O O O O O Hf Hf O O Hf O O O Sr O O Sr Ca O O Ca O Sr O Sr Ca Ca O O", "tags": "0110100111100100111001010110001111000011111110111000011100000000001110012211112111212112212221211212122112122121212112121221222211221111212221121111111111111111", "positions_angstrom": [[1.5, 6.109, 8.678], [9.108, 1.427, 12.203], [9.702, 10.791, 15.319], [9.453, 1.032, 5.351], [10.1, 6.582, 12.574], [4.208, 8.184, 6.356], [9.647, 2.476, 6.146], [9.884, 5.39, 13.692], [10.585, 7.796, 11.645], [3.433, 9.327, 10.29], [8.158, 4.659, 9.55], [3.072, 6.487, 8.544], [7.533, 4.379, 8.047], [9.273, 3.996, 12.983], [8.498, 3.562, 5.732], [2.8, 2.696, 7.67], [2.172, 1.651, 9.866], [0.628, 2.977, 11.502], [7.407, 8.088, 13.963], [9.347, 2.106, 7.709], [7.524, 4.675, 6.46], [9.492, 2.99, 11.725], [7.769, 8.031, 7.789], [0.885, 0.432, 11.697], [6.704, 9.218, 7.819], [10.487, 6.519, 8.912], [8.63, 5.803, 14.641], [3.265, 4.152, 5.585], [8.193, 6.123, 6.076], [9.105, 8.671, 5.549], [1.736, 1.798, 11.374], [2.978, 1.732, 12.386], [9.312, 0.355, 9.848], [4.692, 1.819, 12.204], [9.963, 10.041, 5.862], [0.976, 9.902, 5.343], [5.645, 8.907, 6.634], [2.952, 1.328, 8.534], [5.176, 0.426, 11.321], [9.742, 9.189, 12.048], [7.288, 6.713, 14.763], [3.237, 7.961, 11.166], [9.791, 0.184, 11.369], [5.274, 4.828, 15.58], [9.66, 5.206, 9.208], [2.338, 2.895, 6.113], [5.235, 1.417, 13.653], [3.488, 6.695, 10.112], [7.255, 5.587, 10.423], [3.351, 7.867, 7.709], [0.69, 3.065, 5.981], [9.98, 10.101, 7.484], [4.397, 5.188, 6.224], [4.79, 10.162, 9.936], [5.928, 9.206, 9.282], [7.104, 7.16, 16.296], [5.934, 4.643, 6.02], [2.359, 10.478, 5.958], [3.961, 5.355, 7.792], [3.424, 9.337, 5.536], [2.252, 0.192, 7.59], [2.692, 1.472, 5.363], [4.458, 0.77, 8.798], [8.807, 7.499, 6.682], [10.143, 7.243, 7.546], [4.354, 6.725, 5.609], [10.284, 7.595, 10.095], [8.603, 3.297, 10.428], [5.028, 3.173, 11.511], [9.003, 0.622, 8.266], [7.481, 0.161, 7.836], [1.701, 8.016, 11.81], [4.361, 5.43, 23.164], [5.511, 3.679, 23.589], [8.641, 9.013, 19.457], [6.062, 3.53, 18.196], [0.594, 7.178, 18.362], [3.554, 9.245, 16.279], [10.761, 3.689, 23.593], [4.489, 10.672, 19.615], [4.738, 8.825, 17.968], [1.943, 3.727, 19.963], [3.069, 3.687, 23.54], [7.108, 5.315, 18.193], [5.831, 5.431, 21.775], [9.806, 2.443, 17.636], [2.156, 8.662, 17.756], [5.83, 8.932, 21.772], [10.757, 10.688, 23.588], [5.898, 10.673, 18.172], [8.315, 10.686, 23.538], [8.357, 8.936, 21.581], [5.832, 1.934, 21.77], [2.043, 2.325, 17.848], [3.066, 10.684, 23.535], [2.048, 10.665, 19.832], [0.674, 5.124, 14.556], [3.11, 1.939, 21.58], [9.974, 5.496, 17.956], [3.108, 8.938, 21.576], [7.261, 9.086, 17.953], [5.508, 10.683, 23.585], [5.506, 7.181, 23.588], [9.761, 3.701, 19.832], [6.113, 7.162, 18.096], [1.696, 10.689, 22.062], [3.257, 1.923, 19.384], [8.359, 5.435, 21.583], [10.757, 7.185, 23.589], [4.513, 6.964, 19.475], [8.314, 7.189, 23.538], [4.872, 5.691, 16.933], [6.949, 3.683, 22.063], [8.647, 1.918, 19.431], [1.699, 3.689, 22.064], [4.459, 3.845, 19.392], [7.236, 7.241, 19.846], [8.361, 1.938, 21.582], [7.189, 10.714, 19.922], [8.318, 3.686, 23.54], [3.272, 5.451, 19.489], [4.358, 8.932, 23.161], [9.609, 8.936, 23.166], [8.605, 5.441, 19.521], [6.945, 7.183, 22.064], [9.612, 5.435, 23.167], [3.064, 7.188, 23.531], [4.364, 1.932, 23.164], [1.95, 7.219, 19.94], [0.648, 3.775, 18.342], [6.947, 10.684, 22.063], [0.58, 8.938, 21.776], [1.993, 5.507, 17.858], [7.207, 3.523, 19.907], [9.761, 7.221, 19.847], [7.267, 1.812, 17.851], [9.612, 1.938, 23.167], [3.302, 8.952, 19.498], [0.582, 1.942, 21.777], [3.11, 5.433, 21.578], [1.694, 7.187, 22.06], [9.692, 10.719, 19.437], [9.873, 8.594, 17.664], [0.58, 5.437, 21.774], [0.645, 10.818, 17.474], [2.44, 10.711, 15.55], [3.414, 7.883, 15.008], [5.385, 5.469, 11.742], [2.528, 5.836, 15.511], [6.254, 3.618, 16.08], [4.359, 7.765, 12.249], [8.38, 9.095, 15.96], [6.017, 5.724, 14.389], [8.491, 2.421, 15.587], [5.31, 10.345, 16.061], [5.488, 9.44, 13.515], [0.888, 10.366, 14.04], [4.123, 1.927, 15.532], [3.931, 4.201, 14.974], [4.71, 1.911, 17.839]]}, "run_times": ["melt and quench of 2 cells with the learned potential PET-MAD, 64 runs (160 atoms): 1,929 to 5,325 s each on 4 vCPUs (AMD EPYC, Intel Xeon).", "r²SCAN relaxation, 127 runs (160 atoms): 106 to 887 s each on 16 vCPUs (AMD EPYC, Intel Xeon).", "HSE06 single point, 4 runs (160 atoms): 398 to 723 s each on 16 vCPUs (AMD EPYC, Intel Xeon)."]}